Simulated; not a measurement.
{"property": "adsorption energy", "adsorbate": "SiH2I2", "adsorbate_name": "diiodosilane", "adsorbate_formula": "H2I2Si", "surface": "bare RuAl(110)", "series": ["Adsorption of the disubstituted silanes, SiH2X2, on bare RuAl(110), changing the group X", "Adsorption of SiH2I2 on bare silicides and aluminides, changing the compound"], "definition": "The energy of the slab with one adsorbate, less those of the relaxed clean slab and the free adsorbate, so that a negative one means binding. It has no zero-point, thermal or spin–orbit term.", "method": "Plane-wave PAW DFT, with a dipole correction and Gaussian smearing of 0.2 eV, extrapolated to none. r²SCAN+rVV10 relaxed the slabs at a cutoff of 570 eV with a shifted 2×2 mesh, and their energies are single points with a Γ-centred 3×3 mesh. rev-vdW-DF2 and vdW-DF2 each relaxed the lowest structure and its references again, with no search of its own (so a looser form may be lower in it) and with the slab scaled to its own lattice, at 510 eV (570 for vdW-DF2). The free adsorbate is in a box, at Γ with 0.01 eV of smearing. The DFT code's cutoffs are the middle of a smooth edge, and its single points have its search for lower electronic states. The slab's runs have no spin, though r²SCAN+rVV10 would lower the clean one's free energy at this smearing by 0.04 eV by making it magnetic, which is probably an artefact.", "slab": "The slab was cut from the bulk crystal, with 4 atomic layers. The lowest 2 are held at the bulk's places. Its cell has 32 Ru and 32 Al, and one adsorbate on one side, which is 1.00 per nm².", "search": "The learned potential PET-MAD with D3 and another learned potential proposed poses from 208 starts and 48 further moves. DFT took a few steps in 12 trials, and went on to relax 6. The search was for the whole molecule, and didn't look for its reactions, whose products may lie much lower. Starts were put in contact, so a barrier may lie between the gas and a structure here.", "known_errors": "Against 16 measured energies of NH₃ and small organic molecules on Cu, Ag, Au and Pt, r²SCAN+rVV10 failed our check. It missed them by 0.22 eV on average (31% of their mean), always binding too strongly, and changes between like cases by 0.22 eV (42%). The other methods' errors in the energies were 11% in rev-vdW-DF2, 34% in vdW-DF2 and 55% in RPBE (4 cases). None of those adsorbates had Si. Against the RPA on its own structures, on Cu, Ru, Mo and TiN, r²SCAN+rVV10 bound molecules more strongly by 0.42 eV on average (44%, in 38 cases), and atoms and radicals by 0.45 eV (12%, in 17). rev-vdW-DF2 did so by 21% and 13%. In 70 random cases, two searches that were at least as thorough as this one differed by over 0.05 eV in five (by up to 1.2 eV, or about 50%), and in a sixth only one of them found a minimum with the molecule whole. So a lower structure is missed in a few per cent or more. In 25 cases, 1.3 to 2 times the area moved the energy by 0.02 eV on average (1%), and 0.19 at most. On ten metallic faces two more held layers moved CO's and O's energies by 0.06 eV on average (2%), and by 0.13 at most.", "adsorption_energy_eV": {"r²SCAN+rVV10": -1.69, "rev-vdW-DF2": -1.55, "vdW-DF2": -0.84}, "agreement": "The 3 functionals agree on the sign. They span 0.85 eV, or 50% of r²SCAN+rVV10's value.", "lower_product_from_another_start": {"about": "So in r²SCAN+rVV10 the whole adsorbate is at best metastable. The barrier to this wasn't calculated and may be high, and other products may lie lower.", "binding": "It is split into SiH (bonded to the surface's Ru), H (bonded to the surface's Ru), I (bonded to the surface's Ru) and I (bonded to the surface's Al and Ru). Within the adsorbate 1 Si–H and 2 I–Si bonds opened.", "energy_from_the_same_zero_eV": {"r²SCAN+rVV10": -5.81, "rev-vdW-DF2": -5.3, "vdW-DF2": -3.4}}, "log10_of_the_desorption_rate_per_s": {"about": "Only an estimate, which takes the binding energy for the barrier. Its prefactor of 1e16 per second is assumed, and could be off by two or three powers of ten. Each 0.1 eV of error in the energy is about another, and r²SCAN+rVV10 mostly binds too strongly, so the true rate is probably higher, and may lie outside the range. A reaction may come first.", "150 °C": {"r²SCAN+rVV10": -4, "range_over_the_functionals": [-4, 6]}, "300 °C": {"r²SCAN+rVV10": 1, "range_over_the_functionals": [1, 9]}}, "in_r²SCAN+rVV10": {"geometry": {"about": "A bond here is a distance within 0.4 Å of the sum of two covalent radii, or 0.3 Å with H.", "binding": "2 of its I are each bonded to 1 Ru of the surface.", "bonds_to_the_surface": {"adsorbate I (which had bonds to 1 Si) to surface Ru": {"ang": [2.7, 2.7], "bond_index_ICOBI": [0.29, 0.29]}}, "height_of_its_lowest_I_over_the_outermost_Al_and_Ru_ang": 2.8, "its_most_changed_bonds_free_and_adsorbed_ang": {"I–Si": [[2.435, 2.484], [2.435, 2.484]], "Si–H": [[1.475, 1.481], [1.475, 1.479]]}, "largest_move_in_the_slab_but_for_H_ang": {"Ru": 0.11}, "shortest_distance_to_its_periodic_images_ang": 7.23}, "parts_of_the_energy_eV": {"straining_the_slab": 0.11, "straining_the_adsorbate": 0.03, "joining_the_two_in_those_shapes": -1.83}, "rVV10's_term_within_the_whole_eV": -0.53, "bader_charges_e": {"net_on_the_adsorbate's_atoms": 0.09, "at_its_closest_bonds_before_and_after": {"adsorbate I (which had bonds to 1 Si)": [-0.59, -0.45], "surface Ru": [-1.84, -1.76]}}, "dipole_of_the_free_adsorbate_debye": 0.78, "work_function_clean_and_covered_eV": [4.82, 3.85], "d_band_centre_of_the_clean_site_from_the_fermi_level_eV": {"Ru": -0.92}, "vibrations": {"about": "Harmonic and unscaled. The slab is fixed but for atoms bonded to the adsorbate (unless 6.5 or more times as heavy as their partner), so some modes are partly the slab's. The zero-point change is with all of it fixed. The adsorbed list has only modes with over 12% of their kinetic energy on the adsorbate, so it may lack the I–Ru stretching against the surface, in which mostly the slab's lighter atom moves. Modes against the surface are rough, and those under 100 cm⁻¹ aren't listed.", "free_per_cm": [2261, 2242, 929, 792, 664, 497, 395, 326], "adsorbed_per_cm": [2242, 2206, 866, 697, 612, 437, 338, 282, 170, 101], "change_of_zero_point_energy_on_adsorption_eV": 0.0}, "other_relaxed_structures": [{"binding": "2 of its I are each bonded to 1 Ru of the surface.", "closest_bonds": ["adsorbate I (which had bonds to 1 Si) to surface Ru, 2.73 Å", "adsorbate I (which had bonds to 1 Si) to surface Ru, 2.73 Å"], "energy_from_the_same_zero_eV": -1.66}], "structure": {"about": "In Å, from the slab's nearest atom, with z along the outward normal.", "cell_ang": [[11.907, 0.0, 0.0], [-5.954, 8.42, 0.0], [0.0, 0.0, 27.0]], "adsorbate": ["Si -0.94 2.12 3.55", "H -2.34 2.13 3.05", "H -0.83 2.11 5.02", "I 0.20 4.15 2.69", "I 0.16 0.06 2.69"], "nearest_atoms_of_the_slab": ["Ru 0.00 0.00 0.00", "Ru 0.01 4.20 0.00", "Al -1.49 2.11 -0.17", "Al 1.51 2.09 -0.17", "Al 1.49 6.31 -0.14", "Al 1.49 -2.10 -0.13", "Al -4.47 2.11 -0.12", "Ru -3.00 4.21 -0.13", "Ru -3.00 0.00 -0.12", "Al -1.49 -2.09 -0.13"]}}, "as_the_other_functionals_relaxed_it": {"rev-vdW-DF2": {"lattice_longer_by_percent": 0.5, "bond_from_its_I_to_Ru_ang": 2.71}, "vdW-DF2": {"lattice_longer_by_percent": 2.7, "bond_from_its_I_to_Ru_ang": 2.95}}, "orbital_levels_from_the_vacuum_eV": {"about": "An empty level within 1.2 eV of the vacuum is left out.", "r²SCAN+rVV10": {"free_adsorbate": {"highest_filled": -6.93, "lowest_empty": -2.03}}}, "runs_below": "They are those on the slab with its adsorbate, and any that ran out of memory. The references' had like inputs, and are left out with their warnings. The first steps were stopped after six on purpose, which the DFT code can call a failure.", "run_times": ["relaxations with a learned potential, and not DFT (69 atoms): 30 s on one shared H100.", "search for poses with the learned potential PET-MAD-S 1.6.0 and D3 (69 atoms): 695 s on 16 vCPUs (AMD EPYC).", "r²SCAN+rVV10 first steps from several poses in the DFT code, 4 runs (69 atoms): 188 to 648 s each on 8 vCPUs (AMD EPYC, Intel Xeon).", "r²SCAN+rVV10 relaxation, 5 runs (69 atoms): 116 to 740 s each on 8 vCPUs (AMD EPYC).", "r²SCAN+rVV10 forces at displaced structures, for vibrations, in the DFT code (69 atoms): 2,101 s on 8 vCPUs (AMD EPYC).", "r²SCAN+rVV10 single point, 3 runs (69 atoms): 264 to 479 s each on 8 vCPUs (AMD EPYC, Intel Xeon).", "rev-vdW-DF2 relaxation, 2 runs (69 atoms): 115 to 135 s each on 8 vCPUs (AMD EPYC, Intel Xeon).", "rev-vdW-DF2 single point, 2 runs (69 atoms): 51 to 66 s each on 8 vCPUs (AMD EPYC, Intel Xeon).", "vdW-DF2 relaxation, 2 runs (69 atoms): 140 to 228 s each on 8 vCPUs (Intel Xeon).", "vdW-DF2 single point, 2 runs (69 atoms): 82 to 126 s each on 8 vCPUs (AMD EPYC, Intel Xeon)."]}